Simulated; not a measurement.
{"formula": "In7Bi5", "space_group": "Cm", "property": "plasma frequency and Fermi velocity", "method": {"name": "r²SCAN+rVV10", "program": "The DFT code and BoltzTraP2 26.3.1", "known_error": "In our tests on 28 metals, its plasma frequencies missed the measured ones by 13% in the median and were mostly too high, most of all in the magnets Fe and FeSn, at 1.7 and 2.6 times the measured."}, "notes": ["BoltzTraP2 interpolated the bands from 3473 irreducible k-points. The sums over the Fermi surface are at 300 K, without spin–orbit coupling. The plasma frequency is Drude's, unscreened. All electrons are taken to have one mean free path λ, which isn't calculated. Correlations that make electrons heavier are left out."], "caution": "The crystal's structure or ground state is in some doubt; see the notes after the results.", "structure": {"cell": {"a": 14.204, "b": 6.025, "c": 9.313, "beta": 116.43}, "sites": [["In", "2a", 0, 0, 0], ["In", "2a", 0.0275, 0, 0.3788], ["In", "2a", 0.1304, 0, 0.8047], ["In", "2a", 0.2845, 0, 0.6649], ["In", "2a", 0.6569, 0, 0.2921], ["In", "2a", 0.7496, 0, 0.7199], ["In", "2a", 0.8941, 0, 0.5619], ["Bi", "2a", 0.2221, 0, 0.3037], ["Bi", "2a", 0.3696, 0, 0.0921], ["Bi", "2a", 0.5167, 0, 0.4819], ["Bi", "2a", 0.5171, 0, 0.9052], ["Bi", "2a", 0.8012, 0, 0.0779]], "relaxed_in": "r²SCAN+rVV10", "starting_structure": "a calculated one from the Alexandria database"}, "values": {"plasma_frequency_eV": 4.53, "rms_fermi_velocity_1e5_m_per_s": 7.29, "resistivity_times_mean_free_path_1e-16_ohm_m2": 18.9, "lowest_plasma_frequency_eV": 3.67, "highest_plasma_frequency_eV": 5.65, "resistivity_times_mean_free_path_along_best_axis_1e-16_ohm_m2": 12.8, "resistivity_times_mean_free_path_along_worst_axis_1e-16_ohm_m2": 26.1}, "ground_state": {"method": "r²SCAN+rVV10", "program": "dft", "energy_above_hull_meV_per_atom": 78, "magnetic_order": "none"}, "notes_on_the_results": {"notes": ["The plasma frequency is 5.65 eV along b, 4.02 at 3° from [10−1] and 3.67 at 23° from [101], with a root mean square of 4.53. On their own k-mesh, these sums have 0.44 states per eV and atom at the Fermi level.", "The resistivity times λ is 12.8 × 10⁻¹⁶ Ω m² along b, 23.4 at 19° from a and 26.1 at 19° from the normal to the ab plane, with a harmonic mean of 18.9.", "The remaining notes are on the crystal's structure and ground state.", "The crystal's relaxation moved far from the starting structure."]}, "run_times": {"this_property": ["r²SCAN+rVV10 single point with band energies, 10 runs (12 atoms, 135 k-points): from 21 s (bands at 58 k-points) to 2.2 min (bands at 1,736 k-points) on 16 vCPUs (AMD EPYC), summing to 12 min.", "BoltzTraP2, band interpolation and Boltzmann transport, 4 runs (12 atoms, 7 bands): from 4 s (58 irreducible k-points) to 12 s (1,326 irreducible k-points) on 4 vCPUs (AMD EPYC), summing to 29 s.", "BoltzTraP2, band interpolation and Boltzmann transport (12 atoms, 7 bands, 3,473 irreducible k-points): 33 s on 32 vCPUs (Intel Xeon).", "Together these used 3.4 vCPU-hours."]}}